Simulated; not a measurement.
{"property": "adsorption energy", "adsorbate": "O2", "adsorbate_name": "oxygen", "adsorbate_formula": "O2", "surface": "α-cristobalite SiO₂(101) with 4.9 single silanols per nm²", "series": ["Adsorption of light diatomic gases on α-cristobalite SiO₂(101) with 4.9 single silanols per nm², changing the molecule", "Adsorption of oxidants on α-cristobalite SiO₂(101) with 4.9 single silanols per nm², changing the oxidant", "Adsorption of O2 on hydroxylated crystalline oxides, changing the oxide", "Adsorption of O2 on hydroxylated SiO₂, changing its form and face", "Adsorption of O2 on the metals, nitrides and oxides that meet in selective deposition, changing the surface", "Adsorption of O2 on α-cristobalite SiO₂(101), changing how the surface is ended"], "definition": "The energy of the slab with one adsorbate, less those of the relaxed clean slab and the free adsorbate, so that a negative one means binding. It has no zero-point, thermal or spin–orbit term.", "method": "Plane-wave PAW DFT, with a dipole correction and Gaussian smearing of 0.01 eV, extrapolated to none. r²SCAN+rVV10 relaxed the slabs at a cutoff of 570 eV with the Γ point. rev-vdW-DF2, RPBE-D3, HSE06-D3 and ωB97M-V are self-consistent single points on those structures, at 510 eV (570 for ωB97M-V). D3 is the dftd3 library's, with zero damping for RPBE and Becke–Johnson damping for HSE06. The free adsorbate is in a box, at Γ. The DFT code's cutoffs are the middle of a smooth edge, and its single points have its search for lower electronic states. Its runs with the adsorbate are spin-polarised, with a free moment.", "slab": "The slab was cut from the bulk crystal, with two sheets of tetrahedra. Its lowest layers are held at the bulk's places, and their cut bonds are capped with H. Its top was annealed with the learned potential PET-MAD-S 1.6, and r²SCAN+rVV10 then chose among several forms. Its cell has 64 O, 32 Si and 16 H, and one adsorbate on one side, which is 0.61 per nm².", "search": "The learned potential PET-MAD with D3 proposed poses from 80 starts and 24 further moves. DFT took a few steps in 21 trials, starting with 0 or 2 unpaired electrons, and went on to relax 6. The search was for the whole molecule, and didn't look for its reactions, whose products may lie much lower. Starts were put in contact, so a barrier may lie between the gas and a structure here.", "known_errors": "Against 14 measured energies of small molecules on hydroxylated silica, r²SCAN+rVV10 failed our check. It missed them by 0.51 eV on average (95% of their mean), mostly binding too strongly, and changes between like cases by 0.30 eV (326%). The other methods' errors in the energies were 83% in rev-vdW-DF2, 78% in RPBE-D3, 101% in HSE06-D3 and 93% in ωB97M-V. All but one of those cases set a powder against the best site of a small patch of glass, which has deep hollows and strained Si. They leave out additions across a Si–O bond, by a rule made after the first results. On quartz, the one crystal, r²SCAN+rVV10's error was 5%. None of those adsorbates was a radical or a reactive fragment. In 76 adsorptions of molecules on silicon and, less often, its oxide and nitride, mostly weak ones, the mean differences from our values corrected to CCSD(T) were 8% (0.05 eV) for r²SCAN+rVV10, 10% for rev-vdW-DF2, 12% for ωB97M-V, 15% for RPBE-D3 and 17% for HSE06-D3. In 70 random cases, two searches that were at least as thorough as this one differed by over 0.05 eV in five (by up to 1.2 eV, or about 50%), and in a sixth only one of them found a minimum with the molecule whole. So a lower structure is missed in a few per cent or more. In 25 cases, 1.3 to 2 times the area moved the energy by 0.02 eV on average (1%), and 0.19 at most. In 27 cases on nine crystalline faces, a slab half as thick again moved it by 0.01 eV on average (1%) and 0.08 at most, but on rutile TiO₂(110) the thickness moved it by up to 0.3 eV (12%).", "adsorption_energy_eV": {"r²SCAN+rVV10": -0.16, "rev-vdW-DF2": -0.12, "RPBE-D3": -0.1, "HSE06-D3": -0.11, "ωB97M-V": -0.14}, "agreement": "The 5 functionals agree on the sign. They span 0.06 eV, or 38% of r²SCAN+rVV10's value.", "in_r²SCAN+rVV10": {"geometry": {"about": "A bond here is a distance within 0.4 Å of the sum of two covalent radii, or 0.3 Å with H.", "binding": "No atom of it is within bonding distance of the surface, and it has no ordinary hydrogen bond.", "pair_that_comes_nearest_to_a_bond_ang": {"adsorbate O to surface Si": 3.38}, "height_of_its_lowest_O_over_the_outermost_O_ang": 0.9, "its_most_changed_bonds_free_and_adsorbed_ang": {"O–O": [[1.205, 1.206]]}, "largest_move_in_the_slab_but_for_H_ang": {"O": 0.04}, "shortest_distance_to_its_periodic_images_ang": 12.06}, "parts_of_the_energy_eV": {"straining_the_slab": 0.0, "straining_the_adsorbate": 0.0, "joining_the_two_in_those_shapes": -0.16}, "rVV10's_term_within_the_whole_eV": -0.1, "bader_charges_e": {"net_on_the_adsorbate's_atoms": -0.01}, "dipole_of_the_free_adsorbate_debye": 0.0, "shift_of_the_vacuum_level_on_adsorption_eV": -0.02, "moments_muB": {"free_adsorbate": 2.0, "clean_slab": 0.0, "slab_with_the_adsorbate": 2.0, "of_which_on_the_adsorbate_by_hirshfeld": 1.98}, "vibrations": {"about": "Harmonic and unscaled. The slab is fixed. Modes against the surface are rough, and those under 100 cm⁻¹ aren't listed.", "free_per_cm": [1627], "adsorbed_per_cm": [1621], "change_of_zero_point_energy_on_adsorption_eV": 0.02}, "other_relaxed_structures": [{"binding": "No atom of it is within bonding distance of the surface. It accepts 1 hydrogen bond.", "energy_from_the_same_zero_eV": -0.11}, {"binding": "It has become HO3 (with OH from the slab, bonded to the surface's Si). Within the slab 1 Si–O bond opened.", "moment_muB": 0.0, "energy_from_the_same_zero_eV": 1.64}], "structure": {"about": "In Å, from the slab's nearest atom, with z along the outward normal.", "cell_ang": [[12.857, 0.0, 0.0], [-2.052, 12.692, 0.0], [0.0, 0.0, 25.0]], "adsorbate": ["O 3.47 1.58 0.66", "O 2.74 0.62 0.68"], "nearest_atoms_of_the_slab": ["H 0.00 0.00 0.00", "O 2.29 -0.80 -2.00", "O 3.69 2.70 -2.25", "O 5.47 3.77 -0.56", "O 3.27 -2.41 -0.25", "O -0.46 0.81 -0.23", "O 1.16 2.52 -1.56", "O 4.88 -0.66 -1.56", "Si 3.62 -1.66 -1.65", "Si 5.24 3.07 -2.01", "H 6.37 3.72 -0.21", "Si -0.11 1.52 -1.65", "O 6.06 1.69 -2.12", "Si 2.22 3.30 -2.51", "H 0.98 -2.65 -0.21"]}}, "orbital_levels_from_the_vacuum_eV": {"about": "A thin slab's edges differ from a thick crystal's, and may be those of either face. An empty level within 1.2 eV of the vacuum is left out.", "r²SCAN+rVV10": {"clean_slab_over_the_whole_zone": {"highest_filled": -8.31, "lowest_empty": -1.59}, "free_adsorbate": {"highest_filled": -7.38, "lowest_empty": -3.94}, "with_the_adsorbate_on_the_mesh": {"highest_filled": -7.4, "lowest_empty": -4.04, "shares_of_those_on_the_adsorbate": [0.98, 0.98]}}, "HSE06": {"clean_slab_over_the_whole_zone": {"highest_filled": -9.17, "lowest_empty": -1.4}, "free_adsorbate": {"highest_filled": -8.58, "lowest_empty": -3.29}, "with_the_adsorbate_on_the_mesh": {"highest_filled": -8.55, "lowest_empty": -3.32, "shares_of_those_on_the_adsorbate": [0.97, 0.97]}}}, "runs_below": "They are those on the slab with its adsorbate, and any that ran out of memory. The references' had like inputs, and are left out with their warnings. The first steps were stopped after six on purpose, which the DFT code can call a failure.", "run_times": ["search for poses with the learned potential PET-MAD-S 1.6.0 and D3 (114 atoms): 763 s on 16 vCPUs (AMD EPYC).", "r²SCAN+rVV10 first steps from several poses in the DFT code, 5 runs (114 atoms): 330 to 461 s each on 8 vCPUs (AMD EPYC).", "r²SCAN+rVV10 relaxation, 5 runs (114 atoms): 155 to 373 s each on 8 vCPUs (AMD EPYC).", "r²SCAN+rVV10 forces at displaced structures, for vibrations, in the DFT code (114 atoms): 696 s on 8 vCPUs (AMD EPYC).", "r²SCAN+rVV10 single point, 4 runs (114 atoms): 136 to 362 s each on 8 vCPUs (AMD EPYC).", "rev-vdW-DF2 and RPBE single points (114 atoms): 830 s on 8 vCPUs (AMD EPYC).", "HSE06 single point (114 atoms): 33 s on one H200.", "ωB97M-V single point (114 atoms): 60 s on one H100."]}